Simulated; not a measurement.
{"formula": "BeGa2S4", "space_group": "I-42m", "property": "refractive index and optical absorption", "method": {"name": "r²SCAN by independent particles, moved to HSE06's gap, without excitons, local fields, phonons or spin–orbit coupling", "program": "dft", "known_error": "In our tests on 54 crystals with direct gaps over 1.2 eV, it missed the refractive index measured below the gap by 3% on average, while Abbe numbers were about a quarter too high, and absorption near the edge was often only half the measured."}, "notes": ["The onsets share the error of HSE06's gap. In our tests on 150 semiconductors to which it gave 1 to 4 eV, HSE06 missed the measured gap by 0.3 eV on average, and was up to about 1 eV too narrow in ionic ones.", "The remaining notes are on the crystal's structure and ground state.", "The gap in r²SCAN is typically 20 to 30% too narrow, by our tests."], "values": {"refractive_index_at_long_wavelengths": 2.33, "electronic_permittivity": 5.43, "refractive_index_at_589_nm": 2.42, "refractive_index_at_589_nm_by_polarisation": {"across c": 2.41, "along c": 2.45}, "birefringence_at_long_wavelengths": 0.029, "birefringence_at_589_nm": 0.035, "abbe_number": 20, "onset_of_direct_absorption_at_1_per_μm_eV": 3.5, "onset_above_band_gap_eV": 0.08, "onset_of_direct_absorption_at_10_per_μm_eV": 4.35, "direct_absorption_at_589_nm_per_μm": 0, "efficiency_of_an_ideal_solar_cell_0.5_μm_thick_by_direct_absorption_percent": 1.2}, "structure": {"cell": {"a": 5.174, "c": 10.086}, "sites": [["Be", "2a", 0, 0, 0], ["Ga", "4d", 0, 0.5, 0.25], ["S", "8i", 0.2428, 0.2428, 0.114]], "relaxed_in": "r²SCAN", "starting_structure": "a calculated one, made by putting other elements into a structure from the Materials Project or the Crystallography Open Database and relaxing it with the learned potential PET-OMat"}, "ground_state": {"method": "r²SCAN", "program": "dft", "energy_above_hull_meV_per_atom": 0, "magnetic_order": "none"}, "notes_on_the_results": {"notes": ["Every transition is moved up by 0.63 eV, which makes the least direct gap 3.43 eV, as in HSE06. That is also its band gap.", "The transition across r²SCAN's least direct gap, at Γ, is allowed: its Kane energy 2|p|²/m is 3.60 eV, as a mean over polarisations (5.4 across c and 0.00 along c). That is summed over the 2 transitions within about 0.03 eV of the lowest.", "Some polarisation reaches 1 per μm at 3.47 eV, and at 3.60 eV all of them do, a spread of 0.13 eV. By axis, it is first reached at 3.47 eV across c and 3.60 eV along c.", "Up to 10 eV, the mean ε₂, smoothed by 0.1 eV, has a peak of 12 at 7.0 eV."]}, "run_times": {"this_property": ["HSE06 single point with band energies (7 atoms, 75 k-points, bands at 4 k-points): 9 s on 16 vCPUs (AMD EPYC).", "r²SCAN single point with independent-particle optics (7 atoms, 128 k-points, 53 bands, k·p interpolation between the k-points): 23 s on 4 vCPUs (Intel Xeon).", "r²SCAN single point with independent-particle optics (7 atoms, 128 k-points, 1 k-point for the optics, 14 empty bands): 9 s on 4 vCPUs (Intel Xeon).", "Together these used 4.5 vCPU-minutes."]}}